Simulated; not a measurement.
{"formula": "V4CrGa", "space_group": "C2/m", "property": "altermagnetism and spin splitting", "method": {"name": "r²SCAN", "program": "dft", "known_error": "Its classing of a given order agreed with a second analysis for all 137 antiferromagnets in our tests, so it is as sure as the calculated order and structure."}, "notes": ["The remaining notes are on the crystal's structure and ground state.", "r²SCAN puts the magnetic metals Cr, Fe and Co too low in energy beside many of their compounds, so one that has been made can seem unstable, most of all where that element is among its competing phases.", "r²SCAN can give a metal moments that are too large, or that the real one lacks, and can choose the wrong order."], "structure": {"cell": {"a": 9.095, "b": 4.212, "c": 5.209, "beta": 125.79}, "sites": [["V", "4i", 0.325, 0, 0.4962], ["V", "4i", 0.3412, 0, 0.0225], ["Cr", "2a", 0, 0, 0], ["Ga", "2c", 0, 0, 0.5]], "relaxed_in": "r²SCAN", "starting_structure": "a calculated one from the Alexandria database"}, "values": {"is_altermagnet": false, "largest_spin_moment_within_a_sphere_μB": 1.97}, "ground_state": {"method": "r²SCAN", "program": "dft", "energy_above_hull_meV_per_atom": 115, "magnetic_order": "antiferromagnetic"}, "notes_on_the_results": {"notes": ["In the calculated order, spins are parallel out to 2.52 Å, and opposed in all of the Cr–V1 pairs at 2.55 Å and in half of the V1–V2 pairs at 2.56 Å. An element's sites are numbered as they come in the structure. The real crystal's pattern can be another.", "It isn't an altermagnet, since a translation takes one spin's atoms to the other's, which makes the two spins' bands the same at every k-point. None of the orders that were searched is one."]}}